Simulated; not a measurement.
{"formula": "La2Cu4AuGa3", "space_group": "P-4m2", "property": "plasma frequency and Fermi velocity", "method": {"name": "r²SCAN", "program": "The DFT code and BoltzTraP2 26.3.1", "known_error": "In our tests on 28 metals, its plasma frequencies missed the measured ones by 13% in the median and were mostly too high, most of all in the magnets Fe and FeSn, at 1.7 and 2.6 times the measured."}, "notes": ["BoltzTraP2 interpolated the bands from 1771 irreducible k-points. The sums over the Fermi surface are at 300 K, without spin–orbit coupling. The plasma frequency is Drude's, unscreened. All electrons are taken to have one mean free path λ, which isn't calculated. Correlations that make electrons heavier are left out."], "structure": {"cell": {"a": 4.346, "c": 9.871}, "sites": [["La", "2g", 0, 0.5, 0.2469], ["Cu", "1a", 0, 0, 0], ["Cu", "1b", 0.5, 0.5, 0], ["Cu", "2g", 0, 0.5, 0.6357], ["Au", "1c", 0.5, 0.5, 0.5], ["Ga", "1d", 0, 0, 0.5], ["Ga", "2g", 0, 0.5, 0.8808]], "relaxed_in": "r²SCAN", "starting_structure": "a calculated one from the Alexandria database"}, "values": {"plasma_frequency_eV": 4.26, "rms_fermi_velocity_1e5_m_per_s": 4.73, "resistivity_times_mean_free_path_1e-16_ohm_m2": 14.0, "lowest_plasma_frequency_eV": 3.43, "highest_plasma_frequency_eV": 4.63, "resistivity_times_mean_free_path_along_best_axis_1e-16_ohm_m2": 11.7, "resistivity_times_mean_free_path_along_worst_axis_1e-16_ohm_m2": 23.4}, "ground_state": {"method": "r²SCAN", "program": "dft", "energy_above_hull_meV_per_atom": 65, "magnetic_order": "none"}, "notes_on_the_results": {"notes": ["The plasma frequency is 4.63 eV in the ab plane and 3.43 along c, with a root mean square of 4.26. On their own k-mesh, these sums have 0.58 states per eV and atom at the Fermi level.", "The resistivity times λ is 11.7 × 10⁻¹⁶ Ω m² in the ab plane and 23.4 along c, with a harmonic mean of 14.0."]}, "run_times": {"this_property": ["r²SCAN single point with band energies (10 atoms, 256 k-points, bands at 50 k-points): 43 s on 4 vCPUs (Intel Xeon).", "r²SCAN single point with band energies, 9 runs (10 atoms, 256 k-points): from 15 s (bands at 288 k-points) to 82 s (bands at 885 k-points) on 16 vCPUs, summing to 5.5 min.", "BoltzTraP2, band interpolation and Boltzmann transport, 5 runs (10 atoms, 8 bands): from 6 s (50 irreducible k-points) to 39 s (1,771 irreducible k-points) on 4 vCPUs (AMD EPYC), summing to 71 s.", "Together these used 95 vCPU-minutes."]}}